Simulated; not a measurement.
{"formula": "RbKHgSe", "space_group": "F-43m", "property": "effective masses", "method": {"name": "r²SCAN+rVV10 without spin–orbit coupling or phonons, as the bare bands' conductivity masses, averaged over each edge's carriers at 300 K", "program": "The DFT code and BoltzTraP2 26.3.1", "known_error": "In our tests against HSE06 with spin–orbit coupling, r²SCAN's mean masses were 8% off for the electrons of 12 semiconductors and 13% off for the holes of nine, which were mostly too light."}, "notes": ["The distance to the next band is the least at one k-point, among the states within 0.1 eV of the edge.", "Spin–orbit coupling on its heavy atoms can change the masses markedly.", "The remaining notes are on the crystal's structure and ground state.", "The gap in r²SCAN+rVV10 is typically 20 to 30% too narrow, by our tests.", "With spin–orbit coupling a gap in r²SCAN+rVV10 is usually too narrow, so it needn't be nearer the real one than the gap without."], "values": {"electron_mass_mₑ": 0.45, "electron_density_of_states_mass_mₑ": 2.2, "effective_density_of_conduction_states_at_300_K_per_cm3": 7.9e+19, "conduction_bottom_at": "L", "distance_to_the_next_conduction_band_eV": 0.52, "hole_mass_mₑ": 0.87, "hole_density_of_states_mass_mₑ": 2.8, "effective_density_of_valence_states_at_300_K_per_cm3": 1.2e+20, "valence_top_at": "L", "distance_to_the_next_valence_band_eV": 0.37}, "structure": {"cell": {"a": 8.015}, "sites": [["Rb", "4a", 0, 0, 0], ["K", "4b", 0.5, 0.5, 0.5], ["Hg", "4c", 0.25, 0.25, 0.25], ["Se", "4d", 0.75, 0.75, 0.75]], "relaxed_in": "r²SCAN+rVV10", "starting_structure": "a calculated one from the Alexandria database"}, "ground_state": {"method": "r²SCAN+rVV10", "program": "dft", "energy_above_hull_meV_per_atom": 63, "magnetic_order": "none"}, "run_times": {"this_property": ["r²SCAN+rVV10 single point with band energies, 4 runs (4 atoms, 4×4×4 k-mesh): from 7 s (bands at 22 k-points) to 19 s (bands at 248 k-points) on 4 vCPUs (Intel Xeon), summing to 59 s.", "r²SCAN+rVV10 single point with band energies, 2 runs (4 atoms, 4×4×4 k-mesh, bands at 320 k-points): 9 s each on 16 vCPUs (Intel Xeon).", "BoltzTraP2, band interpolation and Boltzmann transport (4 atoms, 4 bands, 617 irreducible k-points): 21 s on 4 vCPUs (AMD EPYC).", "Together these used 10 vCPU-minutes."]}}